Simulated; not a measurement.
{"formula": "BiNbO4", "space_group": "Pnna", "property": "band gap", "method": {"name": "HSE06, without phonons or spin–orbit coupling, but for the values that name the coupling", "program": "dft", "known_error": "In our tests on 35 oxides of early transition metals to which it gave over 4 eV, HSE06's gap was always wider than the measured one, mostly an edge of absorption, by 1.0 eV on average."}, "notes": ["HSE06's band edges were sought on its k-mesh, at points where the ground state's bands lie at or near their edges, and where its own levels pointed to a narrower gap. So a place that symmetry doesn't fix is usually taken from those bands, and is only rough.", "The change that spin–orbit coupling makes to the gap is from HSE06 made self-consistent with it.", "Coordinates of k are in the reciprocal axes of the conventional cell."], "values": {"band_gap_eV": 4.35, "gap_type": "indirect", "valence_top_at": "near k = (0, 0, 0.33)", "conduction_bottom_at": "near k = (0.23, 0, 0)", "least_direct_gap_eV": 4.46, "least_direct_gap_at": "near k = (0.08, 0, 0)", "band_gap_with_spin_orbit_eV": 4.1, "least_direct_gap_with_spin_orbit_eV": 4.23}, "measured": ["The measured optical gap is 3.08 eV, at an unstated temperature, by diffuse reflectance, on a polycrystal, taken here to be of the form with space group Pnna (Hossain et al., 2023).", "A measured optical gap includes the effect of vibrations, which usually narrow it, by as much as 1 eV in the widest gaps. The exciton's binding lowers it too, and only some calculations include that. It can lie above a calculated one where the gap is indirect or forbidden, or where it is read from a Tauc plot, which depends on the kind of transition that is assumed.", "Measured on BiNbO4 (P-1): band gap 3.36 eV (powder, diffuse reflectance).", "Measured on NbBiO4 (P-1): optical gap 3.36 eV (at an unstated temperature, by diffuse reflectance, on a polycrystal)."], "structure": {"cell": {"a": 5.709, "b": 11.725, "c": 5.017}, "sites": [["Bi", "4c", 0.25, 0, 0.2183], ["Nb", "4d", 0.6514, 0.25, 0.25], ["O", "8e", 0.0826, 0.0985, 0.914], ["O", "8e", 0.1426, 0.6943, 0.0041]], "relaxed_in": "r²SCAN", "starting_structure": "a measured one from the Crystallography Open Database"}, "ground_state": {"method": "r²SCAN", "program": "dft", "energy_above_hull_meV_per_atom": 0, "band_gap_eV": 3.47, "band_gap_with_spin_orbit_eV": 3.25, "magnetic_order": "none"}, "run_times": {"this_property": ["HSE06 single point with band energies, 2 runs (24 atoms, 18 k-points): 65 s (bands at 4 k-points) and 73 s (bands at 2 k-points) on 16 vCPUs (AMD EPYC).", "HSE06+SOC single point with band energies (24 atoms, 18 k-points, bands at 2 k-points): 4.3 min on 32 vCPUs (AMD EPYC).", "Together these used 2.9 vCPU-hours."]}}